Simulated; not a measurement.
{"material": "amorphous Hf₀.₈Ti₀.₂O₁.₄₅N₀.₃₆ on 3C-SiC", "family": "amorphous insulators on silicon, germanium and other cubic channels", "design": {"channel": "3C-SiC", "host": "Hf", "guest": "Ti", "share": 0.2, "nitrogen": 0.2}, "what": "band alignment of amorphous Hf₀.₈Ti₀.₂O₁.₄₅N₀.₃₆ and 3C-SiC(001), as the mean of 10 stacks", "method": "A stack is periodic, with two abrupt interfaces on 3C-SiC(001), and has no native oxide, interlayer, hydrogen or fixed charge. Both of the channel's faces end in Si. The insulator has just enough extra anions to take the electrons of the faces' cut bonds. The insulator was melted and quenched between the faces by the learned potential PET-MAD, with every mass set to 25 u, under restraints that keep the channel whole, its back bonds free of anions, the anions apart and the film unpolarised. Then r²SCAN relaxed it for up to about eight steps at one k-point, with the channel's inner planes held, and lined up the two sides by the potentials at their atoms. The insulator's edges are medians over 6 cells of the glass alone, which PET-MAD quenched and r²SCAN relaxed. They are from PBE0 with 1/ε∞ of exact exchange, in one snapshot of PET-MAD's zero-point and 300 K vibrations. The channel's edges are HSE06's at r²SCAN's lattice, with the valence edge raised as spin–orbit coupling raises r²SCAN's. The code is our DFT code, but for the channel's lattice and spin–orbit shift and the glass's ε∞, which are VASP's. The optical permittivity is from r²SCAN in VASP.", "check_against_measurements": {"summary": "This method failed its check, against internal photoemission from one group on 12 channels and photoemission from seven groups on silicon. Between channels, a change in the insulator's conduction edge over the channel's valence edge was 0.68 eV off (root mean square), where 0.5 was allowed and predicting no change gives 0.70. A change of insulator was 0.69 eV off for electrons, against 0.64, and 0.87 for holes, against 0.92. Without silica, both were about twice as far off as predicting no change. Against internal photoemission, the conduction edges of insulators other than silica lay 0.5 eV too low on silicon, on average, and 0.5 eV too high on germanium. Barriers for holes were 0.7 eV too high on average, and Al₂O₃'s and HfO₂'s on silicon 0.9 to 2.3 eV too high. Nine of the alloy channels weren't compared, SiGe among them. The channel's gap, which the barrier for electrons subtracts, is unchecked, as are the density, the permittivity and the bonds.", "properties": {}}, "caveats": ["The potential feels no long-range field, and it sets where the ions near the interface end up, and so the interface's dipole. Melting eight pairs again in r²SCAN moved their mean barriers by up to 0.7 eV, and the standard errors leave that out.", "A stack has a gap if r²SCAN gives it over 0.3 eV at its one k-point. The others are averaged in, and the mean is unsound if they are the majority.", "By our own rule, a cell is partly crystallised if its cations' strongest Bragg peak is over half a perfect crystal's. Glassy ones have 0.15 to 0.4 of it, and some lie between.", "The hybrid's gaps of these glasses can miss those of real films by about 2 eV either way. Silica's is 9.9 eV against a measured 8.9 (Afanas'ev and Stesmans, 2000)."], "percent_of_stacks_with_a_gap": 100.0, "channel_gap_ev": 2.221, "values": {"electron_barrier_ev": 1.629, "hole_barrier_ev": 0.621, "insulator_gap_ev": 4.472, "density_g_cm3": 8.243, "optical_permittivity": 4.858}, "standard_errors_of_sampling": {"electron_barrier_ev": 0.142, "hole_barrier_ev": 0.129, "insulator_gap_ev": 0.04, "density_g_cm3": 0.072, "optical_permittivity": 0.036}, "standard_deviation_between_stacks_ev": 0.395, "with_the_glass_edges_from": {"r2scan": {"electron_barrier_ev": 1.007, "hole_barrier_ev": 0.008}, "hse06": {"electron_barrier_ev": 1.496, "hole_barrier_ev": 0.54}, "dielectric_dependent_pbe0_at_rest": {"electron_barrier_ev": 1.686, "hole_barrier_ev": 0.703}}, "partly_crystallised_but_counted_with_the_rest": {"stacks": "0 of 10", "cells_of_the_glass": "0 of 6"}, "definitions": "The barrier for holes is the channel's valence edge less the insulator's, and that for electrons is the insulator's conduction edge less the channel's. By our own rule, the glass's valence edge passes over one filled level for every 20 anions, which in oxides usually puts it 0.2 to 0.7 eV under the highest, and with nitrogen can put it further. Its conduction edge passes over up to as many empty levels that are spread over fewer than ten atoms.", "run_times": ["r²SCAN and HSE06 on the channel's crystal in our DFT code (8 atoms): 9 s on 16 vCPUs (AMD EPYC).", "melt, quench and vibrations of the glass with PET-MAD, 6 runs (99 atoms): 696 to 803 s each on 4 vCPUs (Intel Xeon).", "r²SCAN relaxation of the glass in our DFT code, 6 runs (99 atoms): 232 to 465 s each on 16 vCPUs (AMD EPYC, Intel Xeon).", "levels of the glass in our DFT code, once with HSE06 and twice with dielectric-dependent PBE0, 6 runs (99 atoms): 440 to 989 s each on 16 vCPUs (AMD EPYC, Intel Xeon).", "melt and quench of the insulator on the channel with PET-MAD, 10 runs (233 atoms): 725 to 1,507 s each on 16 vCPUs (AMD EPYC, Intel Xeon).", "r²SCAN relaxation of the stack in our DFT code, 10 runs (233 atoms): 104 to 353 s each on 16 vCPUs (AMD EPYC, Intel Xeon)."]}